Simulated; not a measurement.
{"formula": "YbLu2Po4", "space_group": "P2/m", "property": "band gap", "method": {"name": "HSE06, without phonons or spin–orbit coupling, but for the values that name the coupling", "program": "dft", "known_error": "In our tests on two compounds of divalent ytterbium, HSE06's gap without spin–orbit coupling was 0.3 and 0.85 eV narrower than the measured one."}, "notes": ["The change that spin–orbit coupling makes to the gap is from HSE06 made self-consistent with it.", "HSE06 puts ytterbium's filled 4f levels too high, so a gap that starts from them is too narrow, and far too narrow with the coupling.", "The remaining notes are on the crystal's structure and ground state.", "Nearly all the compounds of Po from which the hull is built are copies of like elements' compounds, so a missing competing phase is likelier than usual.", "r²SCAN binds trivalent Yb too weakly, by about 0.6 eV for each Yb atom beyond its usual error, and divalent YbCl₂ by 0.4, in our tests against measurement. It also puts Yb's filled 4f levels too high, which narrows the gap of a compound of divalent Yb or closes it."], "caution": "Some of these results are doubtful; see the notes after them.", "values": {"band_gap_eV": 0.74, "gap_type": "direct", "valence_top_at": "Γ", "conduction_bottom_at": "Γ", "least_direct_gap_eV": 0.74, "band_gap_with_spin_orbit_eV": 0.0}, "structure": {"cell": {"a": 7.539, "b": 4.389, "c": 7.687, "beta": 108.15}, "sites": [["Yb", "1a", 0, 0, 0], ["Lu", "1f", 0, 0.5, 0.5], ["Lu", "1g", 0.5, 0, 0.5], ["Po", "2m", 0.2523, 0, 0.745], ["Po", "2n", 0.2628, 0.5, 0.2499]], "relaxed_in": "r²SCAN+rVV10", "starting_structure": "a guess, made by putting other elements into another crystal's structure, with its cell estimated from like compounds, by learned potentials and a fit to DFT's volumes"}, "ground_state": {"method": "r²SCAN+rVV10", "program": "dft", "energy_above_hull_meV_per_atom": 9, "band_gap_eV": 0.0, "band_gap_with_spin_orbit_eV": 0.0, "magnetic_order": "none"}, "notes_on_the_results": {"notes": ["The structure was relaxed as a metal's, since r²SCAN+rVV10 leaves it no gap.", "With the coupling, any gap is under 0.05 eV.", "The remaining notes are on the crystal's structure and ground state.", "The ground state's bands, in r²SCAN+rVV10, touch or overlap only slightly, and that functional can close a real gap.", "Spin–orbit coupling takes the ground state's density of states at the Fermi level from 0.18 to 1.37 per eV per atom. So large a change may come from a sharp peak, and is then unreliable."]}, "run_times": {"this_property": ["HSE06 single point with band energies, 6 runs (7 atoms): from 2.5 min (30 k-points, bands at 5 k-points) to 4.2 min (54 k-points, bands at 11 k-points) on 16 vCPUs (Intel Xeon), summing to 19 min.", "HSE06+SOC single point with band energies, 2 runs (7 atoms, 45 k-points): 7.6 min (bands at 1 k-point) and 13 min (bands at 7 k-points) on 32 vCPUs (Intel Xeon).", "Together these used 16 vCPU-hours."]}}